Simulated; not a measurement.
{"formula": "MgInSn", "space_group": "I4mm", "property": "relaxed structure and formation energy", "method": {"name": "r²SCAN", "program": "dft", "known_error": "On alloys and other crystals with few anions or none in our tests, it missed measured formation enthalpies by 0.05 eV per atom and volumes by 1.5% on average. Its competing phases and elements may have used any of our builds. Put on one zero, their energies agreed within 0.13 meV per atom in nine of ten, but about one magnetic run in fifty ended in another state."}, "notes": ["A learned potential took the relaxation's first steps, and DFT finished it. No distortion of lower symmetry was looked for, except any that an order of spins or orbitals brings, so the crystal may be unstable against one.", "The values with spin–orbit coupling rest on a further run, with no atom moved. All the others leave it out.", "The hull is built from a list of measured and predicted phases of these elements, in the same method. Most of those were relaxed by a learned potential and then loosely by DFT, which in a few left the potential's cell as it was.", "The states at the Fermi level are averaged over about 0.1 eV.", "The formation energy is relative to hcp Mg, tetragonal In and grey Sn.", "r²SCAN puts grey tin, the reference for Sn, about 0.1 eV per atom too far below white tin, the metal (against the real difference in Mehl et al., arXiv:2010.07168). So a metal's formation energy can be about 0.1 eV too high for each Sn atom, as our fit to measured intermetallics also finds, with a wide scatter. That changes its energy above the hull only where elemental Sn is a competing phase."], "caution": "Some of these results are doubtful; see the notes after them.", "values": {"formation_energy_eV_per_atom": -0.007, "energy_above_hull_meV_per_atom": 123, "cohesive_energy_eV_per_atom": 2.46, "band_gap_eV": 0.0, "states_at_fermi_level_per_eV_per_atom": 0.45, "unenhanced_sommerfeld_coefficient_mJ_per_K2_per_mol_of_atoms": 1.07, "density_g_per_cm3": 5.83, "volume_Å3_per_atom": 24.49, "magnetic_order": "none", "formation_energy_with_spin_orbit_eV_per_atom": -0.006, "band_gap_with_spin_orbit_eV": 0.0, "states_at_fermi_level_with_spin_orbit_per_eV_per_atom": 0.45, "dimensions_of_bonding": 3, "is_polar": true, "nearest_neighbours_Å": {"Mg–Sn": 3.15, "Mg–In": 3.17}, "neighbours": {"Mg": "4 Sn at 3.15 Å, 4 In at 3.17 Å and 4 Mg at 3.36 Å", "In": "4 Mg at 3.17 Å, 4 Sn at 3.34 Å and 4 In at 3.36 Å [cuboctahedron]", "Sn": "4 Mg at 3.15 Å, 4 In at 3.34 Å and 4 Sn at 3.36 Å [cuboctahedron]"}, "lowest_mixture_of_other_formulas": [{"formula": "Mg2Sn", "space_group": "Fm-3m", "share_of_atoms": 0.5, "formation_energy_eV_per_atom": -0.26, "structure_is_from": "the Materials Project"}, {"formula": "In", "share_of_atoms": 0.333}, {"formula": "Sn", "share_of_atoms": 0.167}], "energy_above_that_mixture_meV_per_atom": 123}, "structure": {"cell": {"a": 3.364, "c": 12.985}, "sites": [["Mg", "2a", 0, 0, 0], ["In", "2a", 0, 0, 0.3388], ["Sn", "2a", 0, 0, 0.6586]], "relaxed_in": "r²SCAN", "before_relaxation": {"source": "a calculated one from the Alexandria database", "space_group": "I4mm", "cell": {"a": 3.403, "c": 12.972}, "sites": [["Mg", "2a", 0, 0, 0], ["In", "2a", 0, 0, 0.3368], ["Sn", "2a", 0, 0, 0.6583]]}}, "notes_on_the_results": {"notes": ["In a separate calculation of its elastic constants at 0 K, a strain lowered the structure's energy, so it came out mechanically unstable. These values are for it undistorted.", "Another structure of this formula, one from Alexandria in space group P-62m, lies 57 meV per atom below the crystal. That structure has a formation energy of −0.064 eV per atom and 25.4 Å³ per atom, and is listed with 9 atoms in its primitive cell. On its own mesh of k-points, that structure's gap is zero in r²SCAN.", "No lower state came from starting with parallel or opposed spins."]}, "run_times": {"relaxation_and_ground_state": ["The learned potential PET-MAD, first guess at the structure, which DFT may not use (3 atoms): 11 s on 4 vCPUs (AMD EPYC).", "r²SCAN single point, 8 runs: from 6 s (3 atoms, 512 k-points, light settings) to 18 s (6 atoms, 288 k-points, spin-polarised, light settings) on 4 vCPUs (AMD EPYC), summing to 76 s.", "r²SCAN relaxation (3 atoms, 512 k-points, 10 steps): 15 s on 4 vCPUs (AMD EPYC).", "r²SCAN relaxation (3 atoms, 3,087 k-points, 6 steps): 12 s on 16 vCPUs (AMD EPYC).", "r²SCAN single point with band energies (3 atoms, 576 k-points, bands at 283 k-points): 8 s on 4 vCPUs (AMD EPYC).", "r²SCAN single point with density of states (3 atoms, 1,728 k-points): 15 s on 4 vCPUs (AMD EPYC).", "r²SCAN+SOC single point with density of states (3 atoms, 1,728 k-points): 12 s on 16 vCPUs (AMD EPYC).", "Together these used 15 vCPU-minutes."]}}